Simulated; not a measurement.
{"material": "amorphous SiO₂/largely crystalline HfO₂ with an oxide layer of 75% P and 25% Ge", "family": "dipole layers between amorphous silica and largely crystalline hafnia", "design": {"dopant": "P", "codopant": "Ge", "share": 25}, "added_cations_1e14_per_cm2": {"Ge": 1.81, "P": 5.44}, "method": "Learned potentials made this structure. NEP89 quenched the two films, and PET-MAD relaxed them, and then, with every mass set to 25 u, melted the middle of the stack at 5000 K, held it at 3200 K for 4.5 ps, cooled it to 1400 K in 9 ps and then to 100 K, and relaxed it. r²SCAN at 500 eV (PAW, Γ point, dipole correction) then relaxed it for up to 12 steps, towards 0.12 eV/Å. Atoms tagged 0 stayed where the potentials put them, and those tagged 2 moved as one body. The undoped stacks' and crystalline oxides' values were calculated beforehand in the DFT code, with the same PAW files. A threshold shift is the vacuum step of a blank, which is the same stack with a layer of HfO₂, less this stack's. In trials with P alone, no chain of bonds joined the silica to the hafnia in 3 of 16 cells. The shift of such a cell is that of two separate faces with the oxide between them, and not of a bonded gate stack.", "check_against_measurements": "This method missed its check: for six elements, differences between mean shifts were 0.32 V off, where 0.25 was allowed and predicting no change gives 0.44. That supports a large change's direction, and not its size. The other quantities are unchecked. No measured shift was compared for Ge. No measured shift was compared for P.", "limits": "There is no silicon channel, gate metal or fixed charge, and the layer was put at the interface by hand. The potentials have no explicit long-range electrostatics. PET-MAD's energies favour large dipoles more than r²SCAN's do, so it probably exaggerates differences between layers. The slab's free faces can set its gap. The melt's height is fixed by an assumed volume for each oxide, which the added thickness mostly repeats.", "note": "This is one small glass. Its step scatters from glass to glass by 0.6 to 1.2 V, depending on the layer, so only the mean of many is a prediction. A state's shares are as the DFT code divides it among the atoms, and another division would give other shares.", "zero_of_the_shifts": "The blank only adds HfO₂ to HfO₂, which should shift nothing, yet its vacuum step lies 0.26 ± 0.05 V from that of the stack with no layer, for an unknown cause. So the zero of these shifts is unsure by about that much, and those from the blank were mostly more negative than the measured ones. This layer's mean shift is negative from the blank and positive from the stack with no layer, so the calculation doesn't show which way it moves a threshold.", "threshold_shift_of_all_cells_V": {"mean": -0.185, "standard_error": 0.107, "cells": 119, "mean_from_the_stack_with_no_layer": 0.08}, "r2SCAN": {"vacuum_step_hafnia_less_silica_eV": -1.95, "slab_gap_eV": 3.696, "highest_filled_state_shares": {"Si": 0.01, "O": 0.94, "Hf": 0.0, "P": 0.05, "Ge": 0.0}, "lowest_empty_state_shares": {"Si": 0.0, "O": 0.53, "Hf": 0.19, "P": 0.02, "Ge": 0.26}, "threshold_shift_V": 0.349, "largest_force_left_eV_per_angstrom": 0.058, "dopants": {"Ge": {"effective_coordination_number": 3.38, "oxygen_bond_angstrom": 1.722, "share_of_its_oxygens_on_Si": 0.29, "share_of_its_oxygens_on_Hf": 0.14}, "P": {"effective_coordination_number": 3.89, "oxygen_bond_angstrom": 1.537, "share_of_its_oxygens_on_Si": 0.21, "share_of_its_oxygens_on_Hf": 0.58}}, "Si_O_Si_bridges": 45, "oxygens_on_one_Si": 7, "O_O_bonds": 0}, "structure_from_the_learned_potentials": {"cell_angstrom": [10.5, 10.5, 30.0], "elements": "Si Si Si Si O Si O O O O O O O O Si O Si O O O O Si Si O Si O Si Si O Si O Si O O Si O O Si Si O Si O O O Si O Si O O O O O O O O Si O O O Si O O O O O O Si O O O Si O O O O Hf Hf Hf O O Hf O Hf O Hf O O Hf O O Hf Hf O O Hf Hf O O Hf Hf O O O O Hf O O Hf O Hf O O Hf O O O O O O O Hf O O O O Hf Hf O O O O O Hf Hf O O O O O O O O Hf Hf O P O P Ge Ge O O O O P O O O O O O O P P O O O O O O P", "tags": "101101010100101010011001100100000010100100011100110111110010110101011110122222222111122111122121111111221112212121212212111211212211122212122222111111111111111111111111111", "positions_angstrom": [[4.898, 1.093, 14.391], [0.029, 0.477, 6.264], [4.187, 1.229, 11.153], [1.377, 1.059, 9.914], [0.359, 4.674, 5.625], [9.314, 2.495, 11.046], [9.82, 3.483, 7.647], [8.59, 1.192, 11.715], [0.684, 6.24, 7.835], [6.733, 9.783, 11.939], [0.181, 1.954, 5.613], [3.672, 9.9, 7.916], [10.305, 7.582, 10.064], [10.15, 7.222, 5.636], [4.494, 3.877, 9.571], [7.643, 7.976, 5.714], [10.304, 6.19, 9.193], [6.54, 6.491, 7.512], [8.519, 3.264, 5.344], [4.803, 0.02, 10.21], [1.432, 8.389, 12.152], [5.299, 6.483, 8.524], [2.772, 0.63, 7.315], [4.195, 2.969, 17.325], [8.273, 10.109, 11.413], [7.267, 3.893, 7.567], [9.726, 9.904, 8.785], [3.052, 4.99, 11.79], [4.418, 3.445, 8.016], [9.18, 8.419, 6.141], [9.658, 9.838, 5.465], [4.358, 3.107, 6.445], [4.987, 6.878, 5.433], [2.139, 1.494, 8.543], [0.162, 4.961, 11.836], [1.559, 10.446, 6.473], [5.547, 10.081, 14.122], [0.732, 6.16, 6.205], [6.57, 6.749, 5.924], [5.246, 8.015, 9.134], [3.713, 6.039, 6.096], [9.44, 8.628, 7.76], [3.912, 6.239, 7.7], [4.868, 2.559, 10.457], [4.227, 9.282, 9.32], [3.277, 6.58, 11.79], [8.556, 4.02, 8.521], [9.779, 0.637, 7.709], [4.395, 1.257, 12.763], [8.603, 4.54, 14.816], [2.232, 6.563, 5.703], [0.235, 2.077, 10.398], [5.446, 5.238, 9.579], [9.339, 9.042, 12.063], [8.385, 3.124, 9.86], [10.432, 7.892, 11.686], [7.074, 5.351, 5.274], [8.817, 5.601, 8.844], [4.295, 4.346, 12.602], [9.993, 3.36, 6.036], [0.42, 5.104, 10.234], [2.557, 1.067, 11.017], [3.708, 4.437, 5.748], [0.607, 10.125, 9.644], [3.584, 1.677, 6.356], [10.143, 6.422, 12.37], [7.146, 3.866, 5.942], [3.12, 4.396, 10.28], [2.971, 8.638, 10.12], [8.448, 9.964, 9.794], [2.971, 8.144, 11.652], [5.812, 2.971, 5.712], [9.561, 3.252, 17.077], [0.767, 6.564, 24.674], [7.77, 6.563, 24.667], [4.27, 10.444, 23.196], [6.019, 2.609, 24.297], [7.77, 10.446, 23.198], [6.019, 4.08, 22.904], [9.522, 6.608, 22.711], [9.519, 2.608, 24.303], [2.505, 0.347, 19.136], [4.139, 9.413, 19.497], [7.767, 2.418, 20.068], [0.85, 9.413, 19.354], [6.021, 6.607, 22.711], [9.52, 4.08, 22.912], [4.306, 4.066, 19.031], [5.327, 8.158, 20.357], [2.345, 3.816, 19.459], [7.691, 7.761, 17.563], [7.77, 5.194, 23.193], [7.766, 3.756, 24.724], [0.798, 5.388, 21.171], [0.77, 5.196, 23.199], [7.836, 3.574, 18.397], [4.389, 2.544, 20.314], [7.906, 7.28, 19.487], [0.66, 4.002, 18.267], [2.28, 1.784, 20.469], [0.378, 2.445, 19.72], [3.638, 6.094, 18.538], [2.516, 1.36, 22.714], [2.518, 9.332, 22.913], [9.412, 1.132, 20.491], [0.805, 0.282, 21.075], [9.621, 7.231, 17.473], [0.768, 10.446, 23.199], [6.021, 1.357, 22.713], [6.199, 6.414, 20.396], [2.516, 6.611, 22.715], [1.32, 8.208, 17.598], [4.27, 5.195, 23.195], [4.251, 5.436, 20.934], [4.271, 6.561, 24.669], [6.274, 7.75, 13.384], [9.518, 9.331, 22.907], [4.27, 3.754, 24.722], [4.385, 0.156, 21.102], [6.02, 9.329, 22.907], [6.078, 1.302, 20.66], [7.686, 0.118, 21.099], [7.808, 5.47, 21.188], [0.769, 1.314, 24.674], [6.239, 4.556, 19.242], [9.549, 6.326, 20.509], [2.519, 2.608, 24.299], [9.714, 10.441, 18.984], [7.768, 9.005, 24.724], [0.766, 9.006, 24.725], [10.438, 8.075, 20.419], [3.442, 1.533, 15.264], [2.452, 6.368, 20.515], [2.518, 7.859, 24.301], [4.27, 9.003, 24.723], [0.77, 3.757, 24.727], [0.919, 5.659, 16.67], [7.77, 1.314, 24.673], [9.355, 4.702, 19.072], [4.269, 1.312, 24.668], [2.52, 4.081, 22.91], [9.519, 1.36, 22.717], [6.02, 7.857, 24.297], [9.518, 7.858, 24.297], [7.244, 9.672, 17.242], [4.429, 6.991, 17.448], [5.674, 0.369, 18.744], [6.452, 0.505, 17.346], [4.934, 4.014, 14.148], [9.323, 2.996, 15.369], [6.214, 5.179, 14.422], [4.097, 8.472, 17.692], [4.25, 8.941, 12.363], [5.767, 2.507, 14.436], [7.342, 5.226, 15.469], [2.566, 8.304, 20.151], [5.908, 6.865, 18.028], [0.896, 6.143, 18.95], [1.789, 2.917, 16.712], [1.623, 4.628, 12.472], [7.623, 6.666, 15.825], [9.63, 3.724, 12.091], [0.611, 6.863, 17.54], [3.194, 2.805, 16.144], [4.283, 6.473, 16.091], [7.371, 1.709, 17.515], [5.499, 0.671, 16.21], [3.483, 4.006, 15.186], [9.617, 1.672, 14.488], [6.982, 4.404, 16.698], [5.738, 9.032, 12.964]]}, "structure_after_r2SCAN": {"cell_angstrom": [10.5, 10.5, 30.0], "elements": "Si Si Si Si O Si O O O O O O O O Si O Si O O O O Si Si O Si O Si Si O Si O Si O O Si O O Si Si O Si O O O Si O Si O O O O O O O O Si O O O Si O O O O O O Si O O O Si O O O O Hf Hf Hf O O Hf O Hf O Hf O O Hf O O Hf Hf O O Hf Hf O O Hf Hf O O O O Hf O O Hf O Hf O O Hf O O O O O O O Hf O O O O Hf Hf O O O O O Hf Hf O O O O O O O O Hf Hf O P O P Ge Ge O O O O P O O O O O O O P P O O O O O O P", "tags": "101101010100101010011001100100000010100100011100110111110010110101011110122222222111122111122121111111221112212121212212111211212211122212122222111111111111111111111111111", "positions_angstrom": [[5.112, 0.965, 14.239], [0.029, 0.477, 6.264], [4.234, 1.195, 11.081], [1.396, 1.046, 9.916], [0.359, 4.674, 5.625], [9.334, 2.481, 11.03], [9.82, 3.483, 7.647], [8.612, 1.175, 11.716], [0.684, 6.24, 7.835], [6.763, 9.72, 11.848], [0.181, 1.954, 5.613], [3.672, 9.9, 7.916], [10.302, 7.576, 10.056], [10.15, 7.222, 5.636], [4.512, 3.868, 9.56], [7.643, 7.976, 5.714], [10.307, 6.184, 9.187], [6.54, 6.491, 7.512], [8.519, 3.264, 5.344], [4.841, -0.014, 10.157], [1.45, 8.376, 12.126], [5.299, 6.483, 8.524], [2.772, 0.63, 7.315], [4.546, 2.771, 17.126], [8.303, 10.092, 11.392], [7.267, 3.893, 7.567], [9.726, 9.904, 8.785], [3.079, 4.947, 11.765], [4.418, 3.445, 8.016], [9.18, 8.419, 6.141], [9.658, 9.838, 5.465], [4.358, 3.107, 6.445], [4.987, 6.878, 5.433], [2.139, 1.494, 8.543], [0.2, 4.947, 11.815], [1.559, 10.446, 6.473], [5.627, 9.903, 14.014], [0.732, 6.16, 6.205], [6.57, 6.749, 5.924], [5.258, 8.006, 9.135], [3.713, 6.039, 6.096], [9.44, 8.628, 7.76], [3.912, 6.239, 7.7], [4.907, 2.538, 10.417], [4.229, 9.258, 9.293], [3.257, 6.539, 11.716], [8.556, 4.02, 8.521], [9.779, 0.637, 7.709], [4.528, 1.153, 12.665], [9.038, 4.466, 14.569], [2.232, 6.563, 5.703], [0.265, 2.07, 10.407], [5.447, 5.237, 9.581], [9.361, 9.028, 12.059], [8.396, 3.098, 9.846], [10.452, 7.876, 11.672], [7.074, 5.351, 5.274], [8.817, 5.601, 8.844], [4.393, 4.356, 12.517], [9.993, 3.36, 6.036], [0.454, 5.108, 10.218], [2.6, 1.034, 10.996], [3.708, 4.437, 5.748], [0.606, 10.122, 9.649], [3.584, 1.677, 6.356], [10.188, 6.407, 12.367], [7.146, 3.866, 5.942], [3.122, 4.34, 10.263], [2.959, 8.617, 10.071], [8.452, 9.964, 9.78], [2.969, 8.102, 11.594], [5.812, 2.971, 5.712], [9.966, 3.127, 16.795], [1.21, 6.383, 24.346], [8.213, 6.383, 24.339], [4.712, 10.264, 22.868], [6.462, 2.429, 23.969], [8.212, 10.266, 22.87], [6.462, 3.899, 22.576], [9.964, 6.428, 22.383], [9.961, 2.428, 23.975], [2.929, 0.191, 18.824], [4.537, 9.224, 19.172], [8.185, 2.246, 19.733], [1.258, 9.261, 18.999], [6.463, 6.427, 22.383], [9.963, 3.9, 22.584], [4.728, 3.907, 18.777], [5.716, 7.976, 20.038], [2.766, 3.784, 19.23], [8.08, 7.616, 17.205], [8.213, 5.014, 22.866], [8.208, 3.576, 24.396], [1.211, 5.256, 20.844], [1.212, 5.016, 22.871], [8.24, 3.42, 18.067], [4.805, 2.365, 20.027], [8.309, 7.108, 19.126], [1.063, 3.881, 18.05], [2.722, 1.601, 20.176], [0.836, 2.309, 19.47], [4.056, 5.93, 18.209], [2.959, 1.18, 22.386], [2.961, 9.152, 22.585], [9.845, 0.979, 20.168], [1.238, 0.099, 20.75], [10.004, 7.075, 17.097], [1.21, 10.266, 22.871], [6.464, 1.176, 22.386], [6.636, 6.251, 20.074], [2.958, 6.43, 22.388], [1.699, 8.056, 17.251], [4.712, 5.015, 22.867], [4.699, 5.264, 20.62], [4.714, 6.381, 24.341], [6.302, 7.59, 13.142], [9.961, 9.151, 22.58], [4.713, 3.574, 24.394], [4.816, -0.032, 20.778], [6.463, 9.148, 22.579], [6.515, 1.116, 20.339], [8.13, -0.05, 20.77], [8.242, 5.322, 20.867], [1.211, 1.134, 24.346], [6.658, 4.407, 18.93], [9.963, 6.206, 20.187], [2.962, 2.428, 23.971], [10.157, 10.344, 18.63], [8.21, 8.825, 24.396], [1.209, 8.826, 24.397], [10.781, 7.983, 20.07], [3.69, 1.364, 15.135], [2.884, 6.169, 20.172], [2.961, 7.679, 23.973], [4.713, 8.823, 24.395], [1.212, 3.576, 24.399], [1.318, 5.499, 16.35], [8.212, 1.133, 24.345], [9.745, 4.535, 18.8], [4.711, 1.132, 24.34], [2.962, 3.901, 22.582], [9.961, 1.179, 22.389], [6.462, 7.677, 23.969], [9.961, 7.677, 23.969], [7.63, 9.53, 16.871], [4.837, 6.825, 17.114], [6.108, 0.175, 18.455], [6.844, 0.359, 17.044], [5.2, 3.914, 13.951], [9.912, 2.98, 15.059], [6.615, 4.953, 14.082], [4.488, 8.304, 17.352], [4.274, 8.872, 12.271], [5.993, 2.38, 14.22], [7.716, 5.078, 15.15], [2.953, 8.112, 19.799], [6.313, 6.724, 17.698], [1.261, 6.029, 18.627], [2.121, 2.761, 16.571], [1.654, 4.581, 12.461], [7.945, 6.54, 15.473], [9.639, 3.734, 12.044], [0.991, 6.712, 17.192], [3.512, 2.649, 15.979], [4.707, 6.294, 15.76], [7.774, 1.552, 17.199], [5.828, 0.579, 15.984], [3.783, 3.86, 15.045], [10.46, 1.796, 14.105], [7.361, 4.275, 16.393], [5.776, 8.903, 12.818]]}, "run_times": ["melt and quench of 2 cells with the learned potential PET-MAD, 64 runs (171 atoms): 2,592 to 8,457 s each on 4 vCPUs (AMD EPYC, Intel Xeon).", "r²SCAN relaxation, 127 runs (171 atoms): 116 to 1,870 s each on 16 vCPUs (AMD EPYC, Intel Xeon).", "HSE06 single point, 4 runs (171 atoms): 499 to 594 s each on 16 vCPUs (AMD EPYC)."]}